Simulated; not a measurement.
{"formula": "La2Co3Sn5", "space_group": "Ibam", "property": "magnetic ground state among collinear orders", "method": {"name": "r²SCAN", "program": "dft", "known_error": "On metals of V to Ni other than oxides and halides in our tests, it told rightly whether a magnet has a net moment or is an antiferromagnet in 82 of 96, made strong magnets' net moments 14% too large on average, and gave moments to 13 of 22 that have no magnetic order. Its competing phases and elements may have used any of our builds. Put on one zero, their energies agreed within 0.13 meV per atom in nine of ten, but about one magnetic run in fifty ended in another state."}, "notes": ["The moments are spins alone, and a site's is that within a sphere whose radius is about 0.4 of its atom's shortest bond.", "A label such as Co1 counts that element's sites, in the structure's order.", "The values with spin–orbit coupling rest on a further run, with no atom moved and the spins started along c. All the others leave it out.", "r²SCAN puts the magnetic metals Cr, Fe and Co too low in energy beside many of their compounds, so one that has been made can seem unstable, most of all where that element is among its competing phases.", "Plain r²SCAN's moments in the antiferromagnetic metals that we tested were about right where the measured ones are large, but 1 to 2 μB too high where those are about 2 μB or less. Plain r²SCAN also gives moments, small or large, to many metals that have no magnetic order."], "caution": "Some of these results are doubtful; see the notes after them.", "structure": {"cell": {"a": 10.66, "b": 12.883, "c": 6.399}, "sites": [["La", "8j", 0.2418, 0.3622, 0], ["Co", "4a", 0, 0, 0.25], ["Co", "8j", 0.1116, 0.6351, 0], ["Sn", "4b", 0.5, 0, 0.25], ["Sn", "8g", 0, 0.2427, 0.25], ["Sn", "8j", 0.16, 0.0951, 0]], "relaxed_in": "r²SCAN", "starting_structure": "a guess, made by putting other elements into a known structure and scaling its cell"}, "values": {"magnetic_order": "antiferromagnetic", "kind_of_order_is_decided_in_this_method": false, "net_moment_μB_per_formula_unit": 0.0, "site_moments_μB": {"Co1": [1.65, -1.65], "Co2": [1.02, -1.02]}, "with_spin_orbit": {"sizes_of_spin_moments_μB": {"Co": {"from": 1.02, "to": 1.66}}}, "without_it_on_the_same_k_points": {"sizes_of_spin_moments_μB": {"Co": {"from": 1.02, "to": 1.66}}}, "list_of_orders": [{"order": "spins opposed in none of the Co1–Co1 pairs at 3.20 Å, all of the Co2–Co2 pairs at 3.94 Å, half of the Co1–Co2 pairs at 4.75 Å and none of the Co2–Co2 pairs at 5.28 Å", "energy_meV_per_magnetic_atom": -12.1}, {"order": "spins opposed in none of the Co1–Co1 pairs at 3.20 Å, all of the Co2–Co2 pairs at 3.94 Å, half of the Co1–Co2 pairs at 4.75 Å and all of the Co2–Co2 pairs at 5.28 Å", "energy_meV_per_magnetic_atom": -11.2}, {"order": "the ground state's order (spins opposed in all of the Co1–Co1 pairs at 3.20 Å, all of the Co2–Co2 pairs at 3.94 Å, half of the Co1–Co2 pairs at 4.75 Å and all of the Co2–Co2 pairs at 5.28 Å)", "energy_meV_per_magnetic_atom": -10.2}, {"order": "parallel spins on Co1 with Co2 opposed (0.4 to 1.4 μB on Co)", "energy_meV_per_magnetic_atom": 0}]}, "ground_state": {"method": "r²SCAN", "program": "dft", "energy_above_hull_meV_per_atom": 79}, "notes_on_the_results": {"notes": ["By their coarse meshes of k-points, the list's energies can be several meV off.", "The crystal's relaxation began in space group C2/c with 20 atoms in the primitive cell, and ended within 0.03 Å of the higher symmetry of space group Ibam.", "The magnetic order is undecided, since the lowest states are too close to rank with confidence. One of them has a net moment of 1.2 μB per formula unit, and the values are for another. Spins are opposed in all of the Co1–Co1 pairs at 3.20 Å and in all of the Co2–Co2 pairs at 3.99 Å. The spins form (001) layers 1.6 Å apart, two up and two down.", "This is the lowest state found from 22 collinear starts. The list's distances and energies, per Co, are from rougher runs with fewer k-points, on the structure relaxed from parallel spins. With the two compared states relaxed and with the full k-points, this state lies 17.3 meV per Co below the state whose large Co spins are parallel. The order that is lowest in the list ends 1.6 meV per Co above this one. The list leaves out further states, from −6.3 up.", "In its magnetic order, a distortion shifts atoms by up to 0.01 Å, which is averaged out in the structure that is given."]}}